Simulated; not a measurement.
{"formula": "NaTlBeF4", "space_group": "P2_1/m", "property": "one free layer's structure and bands, and the energy to peel it off the crystal", "method": {"name": "r²SCAN+rVV10, with HSE06 for the gap that is marked so", "program": "dft", "known_error": "In our tests its exfoliation energies lay within the wide scatter of measurements for three crystals and 35% under the one measurement for a fourth, the gaps of 11 monolayers were on average a fifth narrower than tunnelling spectra give on a substrate (which itself narrows them), and the ionisation energies of three dichalcogenides were within 0.15 eV of the usual values on a substrate, so that with the narrow gaps their affinities came out 0.4 to 0.6 eV too large, while wide-gap BN's ionisation energy was 1.5 eV too small. Those tests were all without HSE06."}, "notes": ["X lies along the layer's a, and Y along its b.", "The layer's other figures leave out spin–orbit coupling.", "The layer was relaxed with about 14 Å of vacuum between its images, keeping its symmetry, and wasn't tested for distortions or unstable vibrations. Its cell is converged to about 0.3% by its stress, with any steps made between relaxations in fixed cells.", "The space group and the ground state are the bulk crystal's, as are the sizes of the errors in the later notes, though their warnings about the method hold for the layer too.", "The remaining notes are on the crystal's structure and ground state.", "Without spin–orbit coupling, the gap in r²SCAN+rVV10 of a halide of Tl or Pb is typically about 10% too narrow.", "With spin–orbit coupling a gap in r²SCAN+rVV10 is usually too narrow, so it needn't be nearer the real one than the gap without."], "caution": "Some of these results are doubtful; see the notes after them.", "values": {"exfoliation_energy_meV_per_Å2": 21.0, "exfoliation_energy_meV_per_atom": 40, "layer_band_gap_eV": 5.79, "layer_gap_is_direct": false, "layer_least_direct_gap_eV": 6.14, "layer_valence_top_at": "a point 0.9 of the way from Γ to Y", "layer_conduction_bottom_at": "X", "layer_band_gap_hse06_eV": 6.36, "layer_band_gap_with_spin_orbit_eV": 5.52, "layer_ionisation_energy_eV": 6.95, "layer_electron_affinity_eV": 1.16, "layer_magnetic_order": "none", "layer_thickness_between_outermost_nuclei_Å": 5.42, "layer_strain_when_freed_percent": {"least": -2.0, "greatest": 1.6}, "layer_spacing_in_the_crystal_Å": 7.19, "shortest_contact_between_layers_Å": 3.13}, "structure": {"free_layer": {"layer_group_in_its_standard_setting": "p2_1/m11", "cell": {"a": 5.039, "b": 5.255, "gamma": 90.0}, "columns": ["element", "x", "y", "height_Å"], "atoms": [["Na", 0.705, 0.25, -0.19], ["Na", 0.295, 0.75, 0.19], ["Tl", 0.7731, 0.75, -2.711], ["Tl", 0.2269, 0.25, 2.711], ["Be", 0.2194, 0.25, -1.328], ["Be", 0.7806, 0.75, 1.328], ["F", 0.9575, 0.25, -2.091], ["F", 0.3945, 0.0131, -1.537], ["F", 0.3945, 0.4869, -1.537], ["F", 0.8521, 0.75, -0.226], ["F", 0.1479, 0.25, 0.226], ["F", 0.6055, 0.5131, 1.537], ["F", 0.6055, 0.9869, 1.537], ["F", 0.0425, 0.75, 2.091]], "relaxed_in": "r²SCAN+rVV10"}, "bulk_crystal": {"cell": {"a": 4.958, "b": 5.361, "c": 7.309, "beta": 100.31}, "sites": [["Na", "2e", 0.1893, 0.25, 0.4777], ["Tl", "2e", 0.7889, 0.25, 0.885], ["Be", "2e", 0.6642, 0.25, 0.3147], ["F", "2e", 0.3721, 0.25, 0.2024], ["F", "2e", 0.6499, 0.25, 0.5273], ["F", "4f", 0.168, 0.5166, 0.718]], "relaxed_in": "r²SCAN+rVV10", "starting_structure": "a calculated one from the Alexandria database"}}, "ground_state": {"method": "r²SCAN+rVV10", "program": "dft", "energy_above_hull_meV_per_atom": 14, "magnetic_order": "none"}, "notes_on_the_results": {"notes": ["Where the edges lie is less sure than the gap, since other valleys may come close.", "In HSE06, by the DFT code, at the same positions and without spin–orbit coupling, the layer's gap is 6.36 eV, indirect by 0.31 eV. The crystal's gap in HSE06 is 5.91 eV.", "In the DFT code's r²SCAN+rVV10, the layer's gap is 5.52 eV with spin–orbit coupling and 5.79 eV without.", "The shortest contact between the crystal's layers is Tl–F, which may be partly a chemical bond, unlike those in the van der Waals crystals of our tests."]}, "run_times": {"this_property": ["r²SCAN+rVV10 single point, 8 runs (14 atoms): from 12 s (100 k-points) to 16 s (25 k-points, cell with vacuum) on 4 vCPUs (Intel Xeon), summing to 1.9 min.", "r²SCAN+rVV10 single point (14 atoms, 100 k-points): 13 s on 16 vCPUs (Intel Xeon).", "r²SCAN+rVV10 relaxation in a fixed cell, 5 runs (14 atoms, 25 k-points, cell with vacuum): from 6 s (6 steps) to 16 s (5 steps) on 16 vCPUs, summing to 54 s.", "r²SCAN+rVV10 single point with band energies, 6 runs (14 atoms, cell with vacuum): from 4 s (24 k-points, bands at 18 k-points) to 19 s (25 k-points, bands at 57 k-points) on 16 vCPUs, summing to 62 s.", "HSE06 single point with band energies, 2 runs (14 atoms): 9 s (30 k-points, bands at 3 k-points) and 21 s (12 k-points, bands at 5 k-points, cell with vacuum) on 16 vCPUs (Intel Xeon).", "r²SCAN+rVV10+SOC single point with band energies, 2 runs (14 atoms, 18 k-points, cell with vacuum): 16 s (bands at 15 k-points) and 32 s (with a search for the band edges over many further k-points) on 16 vCPUs (Intel Xeon).", "Together these used 63 vCPU-minutes."]}}